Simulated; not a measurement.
{"formula": "SrGd2O4", "space_group": "Pnma", "property": "band gap and magnetic moments under pressure", "method": {"name": "r²SCAN, from cells of slightly less and more volume with the shape and atoms relaxed, at 0 K", "program": "dft", "known_error": "In our tests of r²SCAN on nine mostly stiff crystals without moments, the gap's dE/d ln V was on average 1.0 eV from the measured one and its dE/dP 7 meV per GPa, though a soft crystal's error per GPa can be many times that, and those tests say nothing of a magnet's slopes."}, "notes": ["The remaining notes are on the crystal's structure and ground state.", "The gap in r²SCAN is typically 20 to 30% too narrow, by our tests.", "r²SCAN can choose the wrong magnetic order, or give one to a crystal that really has none."], "values": {"gap_slope_with_pressure_meV_per_GPa": -16.2, "gap_slope_with_log_volume_eV": 1.64, "least_direct_gap_slope_with_log_volume_eV": 1.64, "log_moment_slope_with_log_volume": 0.01, "hydrostatic_bulk_modulus_GPa": 101}, "structure": {"cell": {"a": 10.131, "b": 3.47, "c": 12.054}, "sites": [["Sr", "4c", 0.2508, 0.25, 0.1487], ["Gd", "4c", 0.4176, 0.25, 0.3888], ["Gd", "4c", 0.4255, 0.25, 0.8875], ["O", "4c", 0.009, 0.25, 0.2841], ["O", "4c", 0.1302, 0.25, 0.5185], ["O", "4c", 0.2146, 0.25, 0.8195], ["O", "4c", 0.4273, 0.25, 0.5794]], "relaxed_in": "r²SCAN", "starting_structure": "a measured one from the Crystallography Open Database"}, "ground_state": {"method": "r²SCAN", "program": "dft", "energy_above_hull_meV_per_atom": 0, "band_gap_eV": 3.97, "magnetic_order": "antiferromagnetic"}, "notes_on_the_results": {"notes": ["With 2% less and more volume (steps of 0.02 in ln V), and the shape and atoms relaxed, in the same magnetic order, the pressure changes by +2.01 and −2.02 GPa, which is a bulk modulus of 101 GPa. Each 1% of volume changes a by 0.57%, b by 0.13% and c by 0.31%.", "The r²SCAN gap changes by −35 meV when squeezed and by +30 meV when stretched, so dE/d ln V is 1.64 eV and dE/dP is −16.2 meV per GPa.", "The gap stays direct, so the least direct gap has nearly the same slope.", "The integral of the spin density's size, which is 2.02 μB per atom, changes by −0.02% when squeezed and by +0.03% when stretched, so d ln m/d ln V is 0.01."]}, "run_times": {"this_property": ["r²SCAN relaxation in a fixed cell, 8 runs (28 atoms, 108 k-points, spin-polarised): from 3.5 min (4 steps) to 11 min (7 steps) on 16 vCPUs, summing to 46 min.", "r²SCAN single point with band energies, 3 runs (28 atoms, 108 k-points, bands at 36 k-points, spin-polarised): 94 s to 3.1 min each on 16 vCPUs, summing to 7.2 min.", "Together these used 14 vCPU-hours."]}}